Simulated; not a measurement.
{"material": "amorphous SiO₂/largely crystalline HfO₂ with an oxide layer of 75% Ga and 25% W", "family": "dipole layers between amorphous silica and largely crystalline hafnia", "design": {"dopant": "W", "codopant": "Ga", "share": 75}, "added_cations_1e14_per_cm2": {"Ga": 5.44, "W": 1.81}, "method": "Learned potentials made this structure. NEP89 quenched the two films, and PET-MAD relaxed them, and then, with every mass set to 25 u, melted the middle of the stack at 5000 K, held it at 3200 K for 4.5 ps, cooled it to 1400 K in 9 ps and then to 100 K, and relaxed it. r²SCAN at 500 eV (PAW, Γ point, dipole correction) then relaxed it for up to 12 steps, towards 0.12 eV/Å. Atoms tagged 0 stayed where the potentials put them, and those tagged 2 moved as one body. The undoped stacks' and crystalline oxides' values were calculated beforehand in the DFT code, with the same PAW files. A threshold shift is the vacuum step of a blank, which is the same stack with a layer of HfO₂, less this stack's.", "check_against_measurements": "This method missed its check: for six elements, differences between mean shifts were 0.32 V off, where 0.25 was allowed and predicting no change gives 0.44. That supports a large change's direction, and not its size. The other quantities are unchecked. No measured shift was compared for Ga. No measured shift was compared for W.", "limits": "There is no silicon channel, gate metal or fixed charge, and the layer was put at the interface by hand. The potentials have no explicit long-range electrostatics. PET-MAD's energies favour large dipoles more than r²SCAN's do, so it probably exaggerates differences between layers. The slab's free faces can set its gap. The melt's height is fixed by an assumed volume for each oxide, which the added thickness mostly repeats.", "note": "This is one small glass. Its step scatters from glass to glass by 0.6 to 1.2 V, depending on the layer, so only the mean of many is a prediction. A state's shares are as the DFT code divides it among the atoms, and another division would give other shares.", "zero_of_the_shifts": "The blank only adds HfO₂ to HfO₂, which should shift nothing, yet its vacuum step lies 0.26 ± 0.05 V from that of the stack with no layer, for an unknown cause. So the zero of these shifts is unsure by about that much, and those from the blank were mostly more negative than the measured ones.", "threshold_shift_of_all_cells_V": {"mean": 0.185, "standard_error": 0.071, "cells": 127, "mean_from_the_stack_with_no_layer": 0.453}, "r2SCAN": {"vacuum_step_hafnia_less_silica_eV": -1.498, "slab_gap_eV": 2.597, "highest_filled_state_shares": {"O": 0.94, "Si": 0.0, "Hf": 0.02, "W": 0.0, "Ga": 0.04}, "lowest_empty_state_shares": {"O": 0.37, "Si": 0.0, "Hf": 0.05, "W": 0.57, "Ga": 0.01}, "threshold_shift_V": -0.429, "largest_force_left_eV_per_angstrom": 0.114, "dopants": {"Ga": {"effective_coordination_number": 3.91, "oxygen_bond_angstrom": 1.869, "share_of_its_oxygens_on_Si": 0.15, "share_of_its_oxygens_on_Hf": 0.75}, "W": {"effective_coordination_number": 5.41, "oxygen_bond_angstrom": 1.89, "share_of_its_oxygens_on_Si": 0.0, "share_of_its_oxygens_on_Hf": 0.91}}, "Si_O_Si_bridges": 46, "oxygens_on_one_Si": 5, "O_O_bonds": 0}, "structure_from_the_learned_potentials": {"cell_angstrom": [10.5, 10.5, 29.0], "elements": "O O O O Si O O Si Si Si O O Si O O O O Si Si O O O O O Si Si O Si O O O O O Si Si Si O Si Si Si Si O O O O O O Si O O O O O O O O O O Si Si Si O O Si O O Si O O O Si O O O O O Hf O O Hf O O O O Hf O O O O O O O Hf O Hf O Hf O O Hf O O Hf Hf Hf Hf O Hf Hf O O Hf O O Hf O O O O O O Hf Hf O Hf O O O O O Hf Hf Hf O O Hf O Hf O O Hf O O O W O O Ga Ga O O O Ga Ga O Ga Ga O O O O O O W O O O", "tags": "10110100000110001001000101100101011111111000110110010101111011101001000121111222212212211111221112221112111221121212212121112112121222221221122211111111111111111111111", "positions_angstrom": [[3.418, 6.213, 12.236], [8.428, 9.501, 7.331], [1.267, 2.502, 9.534], [3.532, 1.891, 13.864], [6.46, 1.243, 5.854], [8.578, 7.371, 11.802], [7.334, 5.438, 5.571], [0.918, 10.482, 6.368], [5.293, 10.36, 8.099], [8.407, 6.592, 6.03], [3.147, 2.494, 5.937], [8.859, 4.917, 12.638], [7.156, 7.854, 11.167], [2.041, 4.934, 5.908], [6.105, 4.55, 7.821], [6.341, 0.931, 7.447], [5.377, 10.416, 9.657], [0.314, 2.493, 8.181], [7.405, 8.448, 8.026], [1.792, 9.648, 9.917], [0.814, 1.424, 7.091], [8.409, 8.034, 5.199], [5.873, 8.886, 7.638], [4.518, 5.245, 9.965], [0.693, 5.272, 6.775], [5.346, 10.221, 11.235], [5.521, 1.2, 11.876], [3.574, 0.929, 5.982], [9.287, 2.164, 8.574], [5.395, 2.869, 9.767], [3.861, 0.274, 7.458], [3.763, 9.916, 11.476], [2.281, 0.068, 5.47], [0.397, 9.441, 9.104], [2.032, 6.929, 12.81], [9.618, 6.092, 11.872], [6.827, 3.462, 11.994], [0.589, 6.67, 9.462], [9.07, 1.397, 9.981], [7.777, 3.884, 13.278], [2.697, 8.582, 10.733], [7.872, 6.982, 7.522], [10.147, 10.115, 5.42], [5.003, 0.852, 5.184], [6.442, 9.188, 11.823], [10.194, 8.006, 9.275], [0.218, 3.897, 7.44], [6.323, 2.316, 10.997], [1.627, 1.254, 12.064], [9.927, 5.966, 6.004], [1.153, 6.205, 8.003], [4.125, 7.871, 10.303], [7.592, 0.254, 5.194], [2.113, 8.516, 12.333], [3.555, 4.084, 7.948], [7.525, 1.422, 10.349], [6.076, 6.656, 11.444], [8.553, 2.631, 13.943], [0.939, 2.438, 11.146], [6.264, 4.364, 6.189], [4.514, 6.45, 11.007], [9.81, 10.474, 9.715], [10.131, 5.682, 10.353], [4.898, 4.13, 8.862], [9.837, 2.178, 11.181], [6.743, 2.852, 5.74], [3.355, 4.049, 6.322], [1.442, 3.712, 12.044], [0.94, 9.397, 7.572], [4.732, 4.597, 5.634], [8.635, 9.6, 5.721], [7.414, 8.302, 9.635], [4.546, 9.558, 22.0], [8.376, 7.757, 20.267], [0.774, 4.712, 19.596], [5.5, 2.526, 18.382], [8.158, 2.219, 15.852], [7.315, 0.812, 23.76], [2.017, 9.556, 21.794], [0.775, 2.558, 23.382], [7.314, 7.814, 23.772], [10.444, 8.142, 16.378], [7.314, 4.307, 23.766], [4.871, 4.312, 23.809], [4.264, 7.657, 18.381], [4.871, 7.806, 23.811], [4.55, 2.56, 21.995], [6.032, 7.812, 19.362], [8.9, 9.572, 18.403], [5.239, 8.511, 16.594], [3.268, 4.085, 20.232], [0.749, 7.825, 19.297], [6.02, 2.559, 23.389], [9.793, 9.558, 22.003], [1.365, 0.923, 16.105], [6.299, 1.665, 15.622], [4.178, 0.956, 18.406], [4.873, 0.811, 23.811], [7.266, 6.067, 21.811], [6.018, 9.558, 23.392], [8.494, 3.933, 16.716], [1.184, 2.648, 15.165], [7.071, 2.653, 19.652], [0.769, 6.059, 23.385], [1.679, 2.83, 19.76], [1.855, 9.588, 19.668], [3.042, 0.889, 20.116], [3.432, 7.808, 22.28], [6.014, 6.059, 23.392], [8.432, 4.217, 19.9], [2.896, 2.684, 18.203], [8.679, 7.81, 22.293], [0.395, 0.78, 20.045], [7.264, 9.56, 21.807], [4.356, 4.268, 18.429], [4.549, 6.06, 21.992], [10.127, 4.312, 23.813], [0.945, 10.454, 17.923], [2.068, 7.812, 23.758], [8.109, 1.793, 18.077], [9.795, 6.062, 21.999], [9.89, 4.619, 17.942], [7.288, 9.471, 19.753], [3.494, 0.936, 16.437], [3.435, 4.31, 22.277], [2.912, 7.613, 16.645], [8.391, 0.836, 20.182], [2.021, 2.561, 21.794], [3.14, 7.863, 20.194], [2.068, 4.305, 23.751], [2.786, 0.045, 13.189], [3.436, 0.809, 22.277], [8.682, 4.311, 22.292], [10.128, 0.81, 23.812], [9.797, 2.562, 21.999], [0.773, 9.556, 23.384], [5.68, 5.813, 17.548], [8.685, 0.81, 22.289], [2.068, 0.806, 23.748], [2.304, 7.015, 14.428], [7.252, 6.088, 19.574], [2.018, 6.065, 21.798], [10.126, 7.807, 23.816], [7.27, 2.564, 21.805], [4.162, 7.948, 15.303], [5.06, 6.535, 14.737], [6.87, 4.519, 14.457], [4.569, 2.153, 15.46], [9.824, 7.918, 18.052], [1.841, 7.125, 10.358], [0.497, 6.428, 12.701], [4.461, 3.883, 16.182], [5.791, 5.112, 15.771], [1.924, 2.876, 13.577], [3.432, 9.523, 18.387], [1.203, 6.943, 15.987], [1.806, 6.258, 19.848], [8.783, 6.347, 18.206], [5.851, 0.233, 19.327], [3.176, 5.969, 18.557], [5.939, 4.496, 19.787], [1.513, 10.213, 14.626], [9.759, 0.989, 16.504], [9.732, 0.864, 18.54], [4.181, 9.284, 14.115], [0.06, 2.607, 18.383], [0.703, 5.409, 16.78]]}, "structure_after_r2SCAN": {"cell_angstrom": [10.5, 10.5, 29.0], "elements": "O O O O Si O O Si Si Si O O Si O O O O Si Si O O O O O Si Si O Si O O O O O Si Si Si O Si Si Si Si O O O O O O Si O O O O O O O O O O Si Si Si O O Si O O Si O O O Si O O O O O Hf O O Hf O O O O Hf O O O O O O O Hf O Hf O Hf O O Hf O O Hf Hf Hf Hf O Hf Hf O O Hf O O Hf O O O O O O Hf Hf O Hf O O O O O Hf Hf Hf O O Hf O Hf O O Hf O O O W O O Ga Ga O O O Ga Ga O Ga Ga O O O O O O W O O O", "tags": "10110100000110001001000101100101011111111000110110010101111011101001000121111222212212211111221112221112111221121212212121112112121222221221122211111111111111111111111", "positions_angstrom": [[3.436, 6.218, 12.217], [8.428, 9.501, 7.331], [1.26, 2.498, 9.535], [3.487, 1.846, 13.848], [6.46, 1.243, 5.854], [8.591, 7.368, 11.794], [7.334, 5.438, 5.571], [0.918, 10.482, 6.368], [5.293, 10.36, 8.099], [8.407, 6.592, 6.03], [3.147, 2.494, 5.937], [8.855, 4.906, 12.64], [7.173, 7.864, 11.162], [2.041, 4.934, 5.908], [6.105, 4.55, 7.821], [6.341, 0.931, 7.447], [5.367, 10.418, 9.657], [0.314, 2.493, 8.181], [7.405, 8.448, 8.026], [1.813, 9.634, 9.908], [0.814, 1.424, 7.091], [8.409, 8.034, 5.199], [5.873, 8.886, 7.638], [4.531, 5.234, 9.97], [0.693, 5.272, 6.775], [5.352, 10.221, 11.235], [5.526, 1.202, 11.87], [3.574, 0.929, 5.982], [9.287, 2.164, 8.574], [5.38, 2.849, 9.743], [3.861, 0.274, 7.458], [3.776, 9.888, 11.484], [2.281, 0.068, 5.47], [0.411, 9.438, 9.106], [2.027, 6.902, 12.771], [9.611, 6.076, 11.861], [6.833, 3.476, 11.926], [0.594, 6.659, 9.463], [9.068, 1.389, 9.973], [7.741, 3.878, 13.24], [2.714, 8.568, 10.718], [7.872, 6.982, 7.522], [10.147, 10.115, 5.42], [5.003, 0.852, 5.184], [6.466, 9.2, 11.818], [10.214, 8.003, 9.29], [0.218, 3.897, 7.44], [6.321, 2.304, 10.964], [1.592, 1.219, 12.044], [9.927, 5.966, 6.004], [1.153, 6.205, 8.003], [4.131, 7.856, 10.265], [7.592, 0.254, 5.194], [2.105, 8.494, 12.312], [3.555, 4.084, 7.948], [7.52, 1.394, 10.333], [6.09, 6.669, 11.43], [8.474, 2.606, 13.915], [0.924, 2.425, 11.142], [6.264, 4.364, 6.189], [4.534, 6.451, 10.993], [9.83, 10.475, 9.714], [10.129, 5.669, 10.343], [4.898, 4.13, 8.862], [9.822, 2.176, 11.177], [6.743, 2.852, 5.74], [3.355, 4.049, 6.322], [1.427, 3.686, 12.054], [0.94, 9.397, 7.572], [4.732, 4.597, 5.634], [8.635, 9.6, 5.721], [7.431, 8.314, 9.633], [4.404, 9.465, 21.955], [8.267, 7.662, 20.214], [0.665, 4.631, 19.522], [5.368, 2.425, 18.389], [8.076, 2.129, 15.802], [7.173, 0.719, 23.715], [1.875, 9.463, 21.749], [0.633, 2.465, 23.337], [7.173, 7.721, 23.727], [10.395, 8.065, 16.335], [7.173, 4.214, 23.721], [4.73, 4.219, 23.764], [4.147, 7.583, 18.361], [4.729, 7.713, 23.766], [4.408, 2.467, 21.95], [5.918, 7.712, 19.338], [8.788, 9.482, 18.347], [5.158, 8.472, 16.603], [3.145, 3.982, 20.183], [0.634, 7.738, 19.244], [5.878, 2.466, 23.344], [9.651, 9.465, 21.958], [1.271, 0.842, 16.076], [6.217, 1.585, 15.599], [4.06, 0.85, 18.368], [4.731, 0.718, 23.766], [7.124, 5.974, 21.766], [5.876, 9.465, 23.347], [8.39, 3.843, 16.666], [1.092, 2.562, 15.134], [6.968, 2.583, 19.612], [0.628, 5.966, 23.34], [1.569, 2.732, 19.708], [1.711, 9.503, 19.631], [2.92, 0.81, 20.076], [3.29, 7.716, 22.235], [5.872, 5.966, 23.347], [8.321, 4.136, 19.855], [2.761, 2.588, 18.139], [8.537, 7.717, 22.248], [0.26, 0.672, 20.024], [7.123, 9.467, 21.762], [4.255, 4.182, 18.381], [4.407, 5.968, 21.947], [9.985, 4.219, 23.768], [0.831, 10.378, 17.894], [1.926, 7.719, 23.713], [7.982, 1.7, 18.028], [9.653, 5.969, 21.954], [9.804, 4.553, 17.861], [7.173, 9.37, 19.704], [3.407, 0.851, 16.397], [3.293, 4.217, 22.232], [2.851, 7.537, 16.615], [8.273, 0.751, 20.132], [1.88, 2.468, 21.749], [3.005, 7.772, 20.156], [1.926, 4.213, 23.706], [2.74, 0.003, 13.172], [3.295, 0.716, 22.232], [8.541, 4.218, 22.247], [9.986, 0.717, 23.766], [9.656, 2.469, 21.954], [0.631, 9.463, 23.339], [5.593, 5.732, 17.518], [8.543, 0.717, 22.244], [1.926, 0.714, 23.703], [2.291, 6.973, 14.393], [7.143, 6.0, 19.512], [1.877, 5.972, 21.753], [9.984, 7.714, 23.771], [7.128, 2.472, 21.76], [4.118, 7.904, 15.283], [5.039, 6.505, 14.721], [6.798, 4.517, 14.386], [4.497, 2.083, 15.445], [9.721, 7.842, 17.983], [1.85, 7.101, 10.365], [0.491, 6.405, 12.685], [4.401, 3.814, 16.153], [5.74, 5.048, 15.741], [1.889, 2.82, 13.574], [3.296, 9.434, 18.366], [1.158, 6.874, 15.939], [1.688, 6.168, 19.795], [8.691, 6.264, 18.15], [5.724, 0.091, 19.253], [3.077, 5.88, 18.528], [5.831, 4.419, 19.745], [1.451, 10.159, 14.591], [9.661, 0.897, 16.455], [9.612, 0.786, 18.499], [4.148, 9.266, 14.121], [-0.078, 2.525, 18.362], [0.615, 5.325, 16.686]]}, "run_times": ["melt and quench of 2 cells with the learned potential PET-MAD, 64 runs (167 atoms): 2,090 to 6,713 s each on 4 vCPUs (AMD EPYC, Intel Xeon).", "r²SCAN relaxation, 127 runs (167 atoms): 114 to 1,337 s each on 16 vCPUs (AMD EPYC, Intel Xeon).", "HSE06 single point, 4 runs (167 atoms): 432 to 1,443 s each on 16 vCPUs (AMD EPYC, Intel Xeon)."]}